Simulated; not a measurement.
{"series": "The resistivity of foreign atoms on the Rh site of Rh", "what_changes": "the foreign element", "about": "These values are gathered from the members' own records, and the series may have further members that aren't given here. A pair of members is compared in the methods that have both. The methods disagree on it if two put it in opposite orders, each by more than any stated margin, and it's otherwise too close to tell if one is within that margin. Signs are counted likewise. A percentage is null where the mean size is within the margin. Agreement between methods doesn't show that they're right.", "quantities": [{"quantity": "the added resistivity in the dilute limit, in µΩ·cm per at.%, as a mean over directions", "methods_and_checks": ["The cold residual resistivity of a lone relaxed defect, by plane-wave PAW DFT, with no spin–orbit coupling. This method passed its lab check on elemental metals. The main method differed from the measured residual resistivities of 67 solutes and vacancies, in 12 elemental metals, by 30% on average, where our limit for passing is 35%. The 6 vacancies were off by a factor of 1.6 on average (5 too high), and the 12 solutes in cobalt by a factor of 1.6 on average (11 too low). The worst was a magnetic solute, too low by a factor of 4.9 in r²SCAN, but within a quarter in three other functionals. The main method differed from 6 less certain values, among them Ru's only two, by a factor of 2.3 on average. We found no measurement for Rh, Ir or a compound."], "members": [{"member": "H bound to a vacancy on the Rh site", "r²SCAN": 3.35, "PBEsol": 3.41, "RPBE": 3.4, "LAK": 3.31}, {"member": "Li", "r²SCAN": 3.14, "PBEsol": 3.18, "RPBE": 3.19, "LAK": 3.12}, {"member": "Be", "r²SCAN": 3.24, "PBEsol": 3.28, "RPBE": 3.28, "LAK": 3.21}, {"member": "B bound to a vacancy on the Rh site", "r²SCAN": 3.55, "PBEsol": 3.62, "RPBE": 3.63, "LAK": 3.51}, {"member": "C bound to a vacancy on the Rh site", "r²SCAN": 4.18, "PBEsol": 4.29, "RPBE": 4.3, "LAK": 4.12}, {"member": "N bound to a vacancy on the Rh site", "r²SCAN": 4.71, "PBEsol": 4.81, "RPBE": 4.83, "LAK": 4.65}, {"member": "O bound to a vacancy on the Rh site", "r²SCAN": 3.89, "PBEsol": 3.92, "RPBE": 3.93, "LAK": 3.89}, {"member": "F", "r²SCAN": 3.73, "PBEsol": 3.79, "RPBE": 3.78, "LAK": 3.69}, {"member": "Mg", "r²SCAN": 3.06, "PBEsol": 3.1, "RPBE": 3.11, "LAK": 3.06}, {"member": "Al", "r²SCAN": 3.14, "PBEsol": 3.17, "RPBE": 3.18, "LAK": 3.13}, {"member": "Si", "r²SCAN": 3.34, "PBEsol": 3.38, "RPBE": 3.4, "LAK": 3.34}, {"member": "P", "r²SCAN": 3.74, "PBEsol": 3.8, "RPBE": 3.89, "LAK": 3.75}, {"member": "S", "r²SCAN": 4.24, "PBEsol": 4.28, "RPBE": 4.25, "LAK": 4.21}, {"member": "Cl", "note": "Another form lies within 0.04 eV, and may be the real one.", "r²SCAN": 4.17, "PBEsol": 4.22, "RPBE": 4.2, "LAK": 4.14}, {"member": "Ar", "r²SCAN": 3.99, "PBEsol": 4.11, "RPBE": 4.05, "LAK": 3.87}, {"member": "Ca", "r²SCAN": 3.19, "PBEsol": 3.24, "RPBE": 3.24, "LAK": 3.2}, {"member": "Sc", "r²SCAN": 2.83, "PBEsol": 2.82, "RPBE": 2.85, "LAK": 2.91}, {"member": "Ti", "r²SCAN": 2.58, "PBEsol": 2.52, "RPBE": 2.59, "LAK": 2.72}, {"member": "V", "r²SCAN": 2.28, "PBEsol": 2.18, "RPBE": 2.26, "LAK": 2.47}, {"member": "Cr", "note": "It has a moment only in r²SCAN and RPBE, and r²SCAN tends to overstate metals' moments.", "r²SCAN": 1.46, "PBEsol": 1.48, "RPBE": 1.41}, {"member": "Mn", "note": "The functionals differ widely here. A magnetic defect's scattering depends on how near each puts its spin-split levels to the Fermi level, so the first one's value is no surer than the others'.", "r²SCAN": 2.2, "PBEsol": 1.5, "RPBE": 1.87}, {"member": "Co", "note": "The functionals differ widely here. A magnetic defect's scattering depends on how near each puts its spin-split levels to the Fermi level, so the first one's value is no surer than the others'.", "r²SCAN": 1.73, "PBEsol": 1.19, "RPBE": 1.54}, {"member": "Ni", "note": "It has a moment only in r²SCAN, and r²SCAN tends to overstate metals' moments.", "r²SCAN": 1.42, "PBEsol": 1.07, "RPBE": 1.06}, {"member": "Cu", "r²SCAN": 2.53, "PBEsol": 2.52, "RPBE": 2.55, "LAK": 2.54}, {"member": "Zn", "r²SCAN": 3.05, "PBEsol": 3.09, "RPBE": 3.09, "LAK": 3.03}, {"member": "Ga", "r²SCAN": 3.17, "PBEsol": 3.22, "RPBE": 3.22, "LAK": 3.14}, {"member": "Ge", "r²SCAN": 3.34, "PBEsol": 3.39, "RPBE": 3.42, "LAK": 3.33}, {"member": "As", "r²SCAN": 3.72, "PBEsol": 3.79, "RPBE": 3.87, "LAK": 3.71}, {"member": "Se", "r²SCAN": 4.26, "PBEsol": 4.35, "RPBE": 4.35, "LAK": 4.2}, {"member": "Br", "r²SCAN": 4.35, "PBEsol": 4.42, "RPBE": 4.39, "LAK": 4.28}, {"member": "Y", "note": "Its r²SCAN energy of formation is about 0.3 eV lower than in the small cell, and so may not have converged.", "r²SCAN": 3.09, "PBEsol": 3.11, "RPBE": 3.11, "LAK": 3.13}, {"member": "Zr", "note": "Its r²SCAN energy of formation is about 0.3 eV lower than in the small cell, and so may not have converged.", "r²SCAN": 2.69, "PBEsol": 2.65, "RPBE": 2.69, "LAK": 2.81}, {"member": "Nb", "r²SCAN": 2.39, "PBEsol": 2.31, "RPBE": 2.37, "LAK": 2.57}, {"member": "Mo", "r²SCAN": 2.01, "PBEsol": 1.9, "RPBE": 1.97, "LAK": 2.22}, {"member": "Ru", "r²SCAN": 0.478, "PBEsol": 0.442, "RPBE": 0.466, "LAK": 0.542}, {"member": "Pd", "r²SCAN": 0.668, "PBEsol": 0.633, "RPBE": 0.668, "LAK": 0.731}, {"member": "Ag", "r²SCAN": 2.22, "PBEsol": 2.17, "RPBE": 2.25, "LAK": 2.31}, {"member": "Cd", "r²SCAN": 2.96, "PBEsol": 2.99, "RPBE": 3.01, "LAK": 2.96}, {"member": "In", "r²SCAN": 3.16, "PBEsol": 3.22, "RPBE": 3.22, "LAK": 3.14}, {"member": "Sn", "r²SCAN": 3.29, "PBEsol": 3.35, "RPBE": 3.35, "LAK": 3.26}, {"member": "Sb", "r²SCAN": 3.47, "PBEsol": 3.53, "RPBE": 3.55, "LAK": 3.45}, {"member": "Te", "r²SCAN": 3.8, "PBEsol": 3.88, "RPBE": 3.95, "LAK": 3.79}, {"member": "I", "r²SCAN": 4.35, "PBEsol": 4.47, "RPBE": 4.51, "LAK": 4.32}, {"member": "La", "note": "Its r²SCAN energy of formation is about 0.3 eV lower than in the small cell, and so may not have converged.", "r²SCAN": 3.59, "PBEsol": 3.69, "RPBE": 3.61, "LAK": 3.5}, {"member": "Hf", "note": "Its r²SCAN energy of formation is about 0.3 eV lower than in the small cell, and so may not have converged.", "r²SCAN": 2.7, "PBEsol": 2.66, "RPBE": 2.71, "LAK": 2.83}, {"member": "Ta", "r²SCAN": 2.48, "PBEsol": 2.4, "RPBE": 2.47, "LAK": 2.67}, {"member": "W", "r²SCAN": 2.22, "PBEsol": 2.11, "RPBE": 2.19, "LAK": 2.44}, {"member": "Re", "r²SCAN": 1.74, "PBEsol": 1.63, "RPBE": 1.71, "LAK": 1.99}, {"member": "Os", "r²SCAN": 0.957, "PBEsol": 0.886, "RPBE": 0.936, "LAK": 1.13}, {"member": "Ir", "note": "Spin–orbit coupling, which these values lack, raises the small cell's by 34%.", "r²SCAN": 0.166, "PBEsol": 0.155, "RPBE": 0.161, "LAK": 0.206}, {"member": "Pt", "note": "Spin–orbit coupling, which these values lack, raises the small cell's by 44%.", "r²SCAN": 0.171, "PBEsol": 0.165, "RPBE": 0.179, "LAK": 0.178}, {"member": "Au", "r²SCAN": 1.42, "PBEsol": 1.38, "RPBE": 1.47, "LAK": 1.5}, {"member": "Pb", "r²SCAN": 3.4, "PBEsol": 3.46, "RPBE": 3.48, "LAK": 3.39}, {"member": "Bi", "r²SCAN": 3.69, "PBEsol": 3.75, "RPBE": 3.8, "LAK": 3.71}], "agreement": {"margin": 0.1, "PBEsol against r²SCAN": {"on_each_member's_sign": {"agree": 54, "disagree": 0}, "on_each_pair's_order": {"agree": 1341, "disagree": 4, "too_close_to_tell": 86}, "mean_difference": -0.0113, "mean_absolute_difference_as_percent_of_the_mean_size": 3.0, "mean_absolute_difference_in_changes_between_members_as_percent_of_their_mean_size": 9.9}, "RPBE against r²SCAN": {"on_each_member's_sign": {"agree": 54, "disagree": 0}, "on_each_pair's_order": {"agree": 1339, "disagree": 0, "too_close_to_tell": 92}, "mean_difference": 0.0235, "mean_absolute_difference_as_percent_of_the_mean_size": 2.3, "mean_absolute_difference_in_changes_between_members_as_percent_of_their_mean_size": 7.1}, "LAK against r²SCAN": {"on_each_member's_sign": {"agree": 50, "disagree": 0}, "on_each_pair's_order": {"agree": 1133, "disagree": 0, "too_close_to_tell": 92}, "mean_difference": 0.0285, "mean_absolute_difference_as_percent_of_the_mean_size": 2.2, "mean_absolute_difference_in_changes_between_members_as_percent_of_their_mean_size": 8.0}}}]}